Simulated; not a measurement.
{"formula": "Hf3O3N2", "space_group": "Cm", "property": "surface energy and band edges", "of": {"face": "(1 0 0)", "terminations": ["2 O, with 2 Hf at 1.07 Å beneath it as cut", "2 O, with 2 Hf at 0.99 Å beneath it as cut"]}, "method": {"name": "r²SCAN on a slab", "program": "dft"}, "notes": ["The cut breaks 9.4 Hf–O (1.99 to 2.07 Å) bonds per nm², for the two new faces together.", "The slab's two sides differ, so its energy and stress are their means, and any pair of numbers is in the order of the terminations.", "The slab is bare and stoichiometric. A learned potential (PET-OMat) chose its cut.", "The values leave out spin–orbit coupling.", "The remaining notes are on the crystal's structure and ground state.", "The gap in r²SCAN is typically 20 to 30% too narrow, by our tests."], "caution": "Some of these results are doubtful; see the notes after them.", "structure": {"cell": {"a": 10.465, "b": 4.037, "c": 10.541, "beta": 90.37}, "sites": [["Hf", "2a", 0, 0, 0], ["Hf", "2a", 0.0023, 0, 0.378], ["Hf", "2a", 0.0527, 0, 0.6809], ["Hf", "2a", 0.6686, 0, 0.1891], ["Hf", "2a", 0.7135, 0, 0.5004], ["Hf", "2a", 0.7164, 0, 0.8716], ["O", "2a", 0.1076, 0, 0.1846], ["O", "2a", 0.1689, 0, 0.866], ["O", "2a", 0.8147, 0, 0.3211], ["O", "2a", 0.8191, 0, 0.0563], ["O", "2a", 0.9043, 0, 0.5531], ["O", "2a", 0.9083, 0, 0.8248], ["N", "2a", 0.1591, 0, 0.5114], ["N", "2a", 0.5565, 0, 0.3553], ["N", "2a", 0.5621, 0, 0.0102], ["N", "2a", 0.6225, 0, 0.6931]], "relaxed_in": "r²SCAN", "starting_structure": "a calculated one from the Alexandria database", "slab": {"atoms": 48, "thickness_A": 15.7, "surface_cell": {"a": 4.04, "b": 10.54, "gamma": 90.0}}}, "values": {"mean_surface_energy_J_per_m2": null, "ionisation_energy_eV": null, "electron_affinity_eV": null}, "ground_state": {"method": "r²SCAN", "program": "dft", "energy_above_hull_meV_per_atom": 20, "magnetic_order": "none"}, "notes_on_the_results": {"notes": ["As cut, the slab has an electric field inside, from a polar cut or from charge that passes between its sides, and it wasn't relaxed. Another termination of this face needn't have one. Such a field tilts a slab's levels, and makes its energy depend on its thickness. So its figures are unreliable, and none is given as a value.", "The remaining notes are on the crystal's structure and ground state.", "The crystal lies 20 meV per atom above another structure of this formula, one from our own calculations in space group Cmc2_1."], "on_the_method": {"known_error": "None applies, since it gives no value."}}, "run_times": {"this_property": ["The learned potential PET-OMat, first guess at the structure, which DFT may not use (16 atoms): 9 s on 4 vCPUs (AMD EPYC).", "The learned potential PET-OMat, screening and relaxations of candidate slabs, 5 runs (at most 128 atoms): from 41 s (1 face) to 6.6 min (17 faces) on 16 vCPUs, summing to 13 min.", "r²SCAN relaxation in a fixed cell, 2 runs (4 k-points, cell with vacuum): 80 s (96 atoms, 7 steps) and 2.0 min (144 atoms, 6 steps) on 16 vCPUs (AMD EPYC).", "r²SCAN single point, 15 runs: from 20 s (32 atoms, 25 k-points, cell with vacuum) to 12 min (80 atoms, 70 k-points, cell with vacuum) on 16 vCPUs (AMD EPYC), summing to 36 min.", "r²SCAN single point, 5 runs (16 atoms): from 9 s (48 k-points) to 25 s (60 k-points) on 4 vCPUs (AMD EPYC), summing to 79 s.", "r²SCAN single point with band energies (144 atoms, 4 k-points, bands at 14 k-points, cell with vacuum): 5.6 min on 16 vCPUs (AMD EPYC).", "r²SCAN single point with band energies, 2 runs (16 atoms, bands at 1 k-point): 7 s (24 k-points) and 8 s (30 k-points) on 4 vCPUs (AMD EPYC).", "HSE06 single point with band energies (16 atoms, 24 k-points, bands at 3 k-points): 27 s on 16 vCPUs (AMD EPYC).", "HSE06 single point (96 atoms, 4 k-points, cell with vacuum): 5.4 min on 16 vCPUs (AMD EPYC).", "Together these used 17 vCPU-hours.", "These runs were for 5 cuts of its faces together."]}}